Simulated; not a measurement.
{"formula": "Li2BiIO6", "space_group": "R-3", "property": "orbital make-up of the electronic states", "method": {"name": "r²SCAN, with Löwdin's projections of the states", "program": "our DFT code", "known_error": "In our tests on 61 crystals, our DFT code and VASP agreed within 0.05 eV on a centre and 1 point on a share nine times in ten, but another choice of orbitals often changes a share by 10 to 60% of itself, and typically moves a centre by 0.1 eV, or by 0.3 for an early metal's d and 0.7 for a metal's p."}, "notes": ["Our DFT code projects the states on free atoms' orbitals, made orthogonal by Löwdin's method, and our own script averages over energy, so counts and shares are approximate.", "A shell's centre is the mean energy of the middle 80% of its filled states, over all its element's atoms, and its marks are the means around their 10% and 90% points. Its count includes its share of the bonds, so a formally empty shell has one too.", "What a shell has below the lowest energy that is counted, as in the 2s bands of N, O and F, is left out, so its count can be short.", "Energies are from the valence-band top, and states are counted down to −12 eV, or −17 for Bi 6s. A shell may have gaps between its marks, so its centre is a mean and needn't be a level. Weight in a distant band can pull a mark far out, and the centre too.", "The shares of the highest filled and the lowest empty state are means over any states that are degenerate with them. Those within 0.3 eV can differ, since a flatter band nearby can outweigh that state.", "The rest of the states lies in shells that aren't named, such as most elements' outer s, or in no orbital, as between the atoms. Most metals' empty p shells aren't projected on, so their neighbours' counts and shares take in part of that weight.", "These states are calculated without spin–orbit coupling, which would split Bi 6p and I 5p.", "The remaining notes are on the crystal's structure and ground state.", "With spin–orbit coupling a gap in r²SCAN is usually too narrow, so it needn't be nearer the real one than the gap without."], "values": {"filled_shells": {"Bi 6s": {"electrons_per_atom": 1.8, "centre_eV": -7.94, "lower_mark_eV": -11.1, "upper_mark_eV": -0.6}, "Bi 6p": {"electrons_per_atom": 1.2, "centre_eV": -4.4, "lower_mark_eV": -7.7, "upper_mark_eV": -2.2}, "I 5p": {"electrons_per_atom": 1.4, "centre_eV": -6.41, "lower_mark_eV": -7.6, "upper_mark_eV": -4.7}, "O 2p": {"electrons_per_atom": 5.1, "centre_eV": -2.66, "lower_mark_eV": -6.3, "upper_mark_eV": -0.9}}, "shares_within_0.3_eV_of_the_valence_band_top_percent": {"O 2p": 83, "Bi 6s": 14, "the rest": 3}, "shares_within_0.3_eV_of_the_conduction_band_bottom_percent": {"O 2p": 42, "Bi 6p": 27, "the rest": 30}, "shares_of_the_highest_filled_state_percent": {"O 2p": 83, "Bi 6s": 14, "the rest": 3}, "shares_of_the_lowest_empty_state_percent": {"O 2p": 41, "Bi 6p": 30, "the rest": 29}}, "structure": {"cell": {"a": 5.187, "c": 15.623}, "sites": [["Li", "6c", 0, 0, 0.1965], ["Bi", "3a", 0, 0, 0], ["I", "3b", 0, 0, 0.5], ["O", "18f", 0.0105, 0.3056, 0.5679]], "relaxed_in": "r²SCAN", "starting_structure": "a calculated one from the Alexandria database"}, "ground_state": {"method": "r²SCAN", "program": "our DFT code", "energy_above_hull_meV_per_atom": 13, "magnetic_order": "none"}, "notes_on_the_results": {"notes": ["The remaining notes are on the crystal's structure and ground state.", "Without spin–orbit coupling, a wide gap in r²SCAN of an oxide of Bi is typically within about 10% of the measured edge of absorption."]}, "run_times": {"this_property": ["Our DFT code, r²SCAN single point with density of states (10 atoms, 6×6×6 k-mesh, 13×13×13 k-mesh for the density of states): 15 s on 16 vCPUs (Intel Xeon)."]}}